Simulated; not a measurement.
{"formula": "C13H14ClNO2S2", "space_group": "P2_1", "property": "electric field gradients and quadrupole couplings", "method": {"name": "r²SCAN+rVV10", "program": "dft", "known_error": "In our tests on 74 crystals, 83 quadrupole couplings of various elements lay typically 10% from the measured ones, and within 25% four times in five, though small ones can be far off."}, "notes": ["The gradients are for atoms at rest. Vzz is the tensor's principal value of largest size. A coupling is the size of eQVzz/h, for the isotope's tabulated quadrupole moment Q (Stone, IAEA, INDC(NDS)-0833, 2021). A site's number counts its element's sites in the structure's order.", "Our tests had no ²H, and no ¹⁴N in a molecule. Where water or a CH₃, NH₃ or NH₄ group turns, a measured coupling is an average, and can be far smaller.", "The remaining notes are on the crystal's structure and ground state.", "In a crystal of molecules, the gap in r²SCAN+rVV10 was typically 35 to 45% narrower than by G₀W₀ in our tests."], "caution": "Some of these results are doubtful; see the notes after them.", "structure": {"cell": {"a": 7.598, "b": 8.194, "c": 11.443, "beta": 91.9}, "sites": [["C", "2a", 0.0197, 0, 0.254], ["C", "2a", 0.0335, 0.3773, 0.942], ["C", "2a", 0.0341, 0.3314, 0.5757], ["C", "2a", 0.0912, 0.5867, 0.3224], ["C", "2a", 0.1202, 0.7305, 0.3857], ["C", "2a", 0.1255, 0.4159, 0.6829], ["C", "2a", 0.2313, 0.4947, 0.2838], ["C", "2a", 0.2575, 0.966, 0.115], ["C", "2a", 0.2672, 0.5365, 0.6487], ["C", "2a", 0.2924, 0.7817, 0.4096], ["C", "2a", 0.298, 0.8295, 0.0305], ["C", "2a", 0.4015, 0.5489, 0.3097], ["C", "2a", 0.4347, 0.691, 0.3725], ["H", "2a", 0.0135, 0.9257, 0.4857], ["H", "2a", 0.0427, 0.0456, 0.6961], ["H", "2a", 0.1273, 0.2002, 0.4473], ["H", "2a", 0.1822, 0.3184, 0.7369], ["H", "2a", 0.2098, 0.3823, 0.2357], ["H", "2a", 0.2085, 0.6505, 0.6177], ["H", "2a", 0.2686, 0.0862, 0.0742], ["H", "2a", 0.3161, 0.8926, 0.4597], ["H", "2a", 0.355, 0.5635, 0.7236], ["H", "2a", 0.3287, 0.7145, 0.0749], ["H", "2a", 0.3412, 0.9614, 0.1941], ["H", "2a", 0.3442, 0.4866, 0.5784], ["H", "2a", 0.4022, 0.8615, 0.9718], ["H", "2a", 0.4311, 0.2263, 0.6051], ["O", "2a", 0.1076, 0.1089, 0.2995], ["O", "2a", 0.1659, 0.2347, 0.5254], ["N", "2a", 0.0733, 0.9384, 0.147], ["S", "2a", 0.0936, 0.8058, 0.9457], ["S", "2a", 0.2509, 0.3788, 0.9532], ["Cl", "2a", 0.4204, 0.9338, 0.7359]], "relaxed_in": "r²SCAN+rVV10", "starting_structure": "a measured one from the Crystallography Open Database"}, "values": {"sites": {"C1": {"Vzz_1e21_V_per_m2": 3.92, "asymmetry": 0.85}, "C2": {"Vzz_1e21_V_per_m2": 2.34, "asymmetry": 0.96}, "C3": {"Vzz_1e21_V_per_m2": 2.97, "asymmetry": 0.35}, "C4": {"Vzz_1e21_V_per_m2": 2.9, "asymmetry": 0.04}, "C5": {"Vzz_1e21_V_per_m2": 2.63, "asymmetry": 0.26}, "C6": {"Vzz_1e21_V_per_m2": -1.21, "asymmetry": 0.77}, "C7": {"Vzz_1e21_V_per_m2": 2.76, "asymmetry": 0.26}, "C8": {"Vzz_1e21_V_per_m2": 3.69, "asymmetry": 0.41}, "C9": {"Vzz_1e21_V_per_m2": 1.15, "asymmetry": 0.11}, "C10": {"Vzz_1e21_V_per_m2": 2.81, "asymmetry": 0.1}, "C11": {"Vzz_1e21_V_per_m2": 2.86, "asymmetry": 0.42}, "C12": {"Vzz_1e21_V_per_m2": -3.71, "asymmetry": 0.74}, "C13": {"Vzz_1e21_V_per_m2": 2.86, "asymmetry": 0.32}, "H1": {"Vzz_1e21_V_per_m2": 2.55, "asymmetry": 0.04, "isotope": "2H", "quadrupole_coupling_size_MHz": 0.176, "highest_NQR_line_MHz": 0.134}, "H2": {"Vzz_1e21_V_per_m2": 2.83, "asymmetry": 0.06, "isotope": "2H", "quadrupole_coupling_size_MHz": 0.195, "highest_NQR_line_MHz": 0.149}, "H3": {"Vzz_1e21_V_per_m2": 3.68, "asymmetry": 0.15, "isotope": "2H", "quadrupole_coupling_size_MHz": 0.254, "highest_NQR_line_MHz": 0.2}, "H4": {"Vzz_1e21_V_per_m2": 2.66, "asymmetry": 0.03, "isotope": "2H", "quadrupole_coupling_size_MHz": 0.184, "highest_NQR_line_MHz": 0.139}, "H5": {"Vzz_1e21_V_per_m2": 2.85, "asymmetry": 0.07, "isotope": "2H", "quadrupole_coupling_size_MHz": 0.197, "highest_NQR_line_MHz": 0.151}, "H6": {"Vzz_1e21_V_per_m2": 2.83, "asymmetry": 0.03, "isotope": "2H", "quadrupole_coupling_size_MHz": 0.195, "highest_NQR_line_MHz": 0.148}, "H7": {"Vzz_1e21_V_per_m2": 2.54, "asymmetry": 0.06, "isotope": "2H", "quadrupole_coupling_size_MHz": 0.176, "highest_NQR_line_MHz": 0.134}, "H8": {"Vzz_1e21_V_per_m2": 2.82, "asymmetry": 0.07, "isotope": "2H", "quadrupole_coupling_size_MHz": 0.195, "highest_NQR_line_MHz": 0.149}, "H9": {"Vzz_1e21_V_per_m2": 2.81, "asymmetry": 0.02, "isotope": "2H", "quadrupole_coupling_size_MHz": 0.195, "highest_NQR_line_MHz": 0.147}, "H10": {"Vzz_1e21_V_per_m2": 2.69, "asymmetry": 0.02, "isotope": "2H", "quadrupole_coupling_size_MHz": 0.186, "highest_NQR_line_MHz": 0.141}, "H11": {"Vzz_1e21_V_per_m2": 2.72, "asymmetry": 0.07, "isotope": "2H", "quadrupole_coupling_size_MHz": 0.188, "highest_NQR_line_MHz": 0.144}, "H12": {"Vzz_1e21_V_per_m2": 2.82, "asymmetry": 0.02, "isotope": "2H", "quadrupole_coupling_size_MHz": 0.195, "highest_NQR_line_MHz": 0.147}, "H13": {"Vzz_1e21_V_per_m2": 2.74, "asymmetry": 0.02, "isotope": "2H", "quadrupole_coupling_size_MHz": 0.19, "highest_NQR_line_MHz": 0.143}, "H14": {"Vzz_1e21_V_per_m2": 2.73, "asymmetry": 0.07, "isotope": "2H", "quadrupole_coupling_size_MHz": 0.189, "highest_NQR_line_MHz": 0.145}, "O1": {"Vzz_1e21_V_per_m2": -15.6, "asymmetry": 0.07, "isotope": "17O", "quadrupole_coupling_size_MHz": 9.64, "highest_NQR_line_MHz": 2.89}, "O2": {"Vzz_1e21_V_per_m2": -16.9, "asymmetry": 0.95, "isotope": "17O", "quadrupole_coupling_size_MHz": 10.4, "highest_NQR_line_MHz": 2.78}, "N": {"Vzz_1e21_V_per_m2": -7.41, "asymmetry": 0.12, "isotope": "14N", "quadrupole_coupling_size_MHz": 3.66, "highest_NQR_line_MHz": 2.85}, "S1": {"Vzz_1e21_V_per_m2": -19.6, "asymmetry": 1.0, "isotope": "33S", "quadrupole_coupling_size_MHz": 33.0, "highest_NQR_line_MHz": 19.0}, "S2": {"Vzz_1e21_V_per_m2": -20.2, "asymmetry": 0.85, "isotope": "33S", "quadrupole_coupling_size_MHz": 33.8, "highest_NQR_line_MHz": 18.9}, "Cl": {"Vzz_1e21_V_per_m2": 34.2, "asymmetry": 0.12, "Vzz_axis": "towards a neighbouring C", "isotope": "35Cl", "quadrupole_coupling_size_MHz": 67.6, "highest_NQR_line_MHz": 33.9}}}, "ground_state": {"method": "r²SCAN+rVV10", "program": "dft", "energy_above_hull_meV_per_atom": 218, "magnetic_order": "none"}, "notes_on_the_results": {"notes": ["Among the atoms of Cl, Vzz lies along 2 different directions.", "By Löwdin's projections, Cl's p orbital along the axis of Vzz holds 1.29 electrons, and the two across it 1.94 each on average. These counts move charge from anions to cations, so they compare only between sites with like neighbours, and to about 0.03 electron. In our tests such counts followed large changes of a gradient, but not always those of about 10%.", "Where the asymmetry is near 1, Vzz's sign and axis say little."]}, "run_times": {"this_property": ["r²SCAN+rVV10 single point with electric field gradients (66 atoms, 60 k-points): 46 s on 16 vCPUs (Intel Xeon).", "r²SCAN+rVV10 single point (66 atoms, 60 k-points): 84 s on 16 vCPUs (Intel Xeon).", "Together these used 35 vCPU-minutes."]}}